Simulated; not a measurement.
{"formula": "GaSbS", "space_group": "Cmc2_1", "property": "Bader charges", "method": {"name": "r²SCAN+rVV10, with Bader's analysis of the density", "program": "our DFT code", "known_error": "In our tests on over 100 crystals, our DFT code's and VASP's mean charges of an element differed by 0.01 e in the median, and by about 0.3 e at most, in perchlorates, where our DFT code's match a calculation with all the electrons."}, "notes": ["A Bader charge is not an oxidation state: in a salt it's usually smaller, and in an alloy it also counts how the atoms share the space.", "Our own script averages the atoms' charges, and gives any maximum of the density on a bond between two like atoms of a non-metal or metalloid to those atoms.", "Electrons between the atoms, as in an electride, count as an atom's unless the density has a maximum there.", "The values leave out spin–orbit coupling."], "structure": {"cell": {"a": 3.425, "b": 14.968, "c": 5.945}, "sites": [["Ga", "4a", 0, 0.1912, 0], ["Sb", "4a", 0, 0.0158, 0.0378], ["S", "4a", 0, 0.2159, 0.6046]], "relaxed_in": "r²SCAN+rVV10", "starting_structure": "a calculated one from the Alexandria database"}, "values": {"mean_charges_e": {"Ga": 0.94, "Sb": -0.01, "S": -0.94}, "mean_basin_volumes_Å3": {"Ga": 15.4, "Sb": 34.2, "S": 26.6}}, "ground_state": {"method": "r²SCAN+rVV10", "program": "our DFT code", "energy_above_hull_meV_per_atom": 98, "magnetic_order": "none"}, "run_times": {"this_property": ["Our DFT code, r²SCAN+rVV10 single point with Bader charges (6 atoms, 756 k-points): 32 s on 4 vCPUs (AMD EPYC)."]}}